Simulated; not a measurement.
{"formula": "Fr3InGa8", "space_group": "I-4m2", "property": "relaxed structure and formation energy", "method": {"name": "r²SCAN", "program": "dft", "known_error": "On alloys and other crystals with few anions or none in our tests, it missed measured formation enthalpies by 0.05 eV per atom and volumes by 1.5% on average."}, "notes": ["A learned potential took the relaxation's first steps, and DFT finished it. No distortion of lower symmetry was looked for, except any that an order of spins or orbitals brings, so the crystal may be unstable against one.", "The values with spin–orbit coupling rest on a further run, with no atom moved. All the others leave it out.", "The hull is built from a list of measured and predicted phases of these elements, in the same method. Most of those were relaxed by a learned potential and then loosely by DFT, which in a few left the potential's cell as it was.", "A label such as Fr1 counts that element's sites, in the structure's order.", "Our list of phases has no other structure of this formula, so none was compared.", "Nearly all the compounds of Fr from which the hull is built are copies of like elements' compounds, so a missing competing phase is likelier than usual.", "Francium has no stable isotope, so this crystal is radioactive."], "caution": "Some of these results are doubtful; see the notes after them.", "values": {"formation_energy_eV_per_atom": -0.181, "energy_above_hull_meV_per_atom": 0, "band_gap_eV": 0.33, "gap_is_direct": false, "least_direct_gap_eV": 0.52, "density_g_per_cm3": 6.58, "volume_Å3_per_atom": 28.24, "magnetic_order": "none", "formation_energy_with_spin_orbit_eV_per_atom": -0.186, "band_gap_with_spin_orbit_eV": 0.33, "least_direct_gap_with_spin_orbit_eV": 0.52, "dimensions_of_bonding": 3, "is_polar": false, "nearest_neighbours_Å": {"Ga–Ga": 2.46, "In–Ga": 2.77, "Fr–Ga": 3.81, "Fr–Fr": 3.82}, "neighbours": {"Fr1": "12 Ga (4 at 3.81 and 8 at 3.97 Å) and 4 Fr at 3.86 Å", "Fr2": "3 Fr (1 at 3.82 and 2 at 3.86 Å), 2 In at 3.86 Å and 10 Ga (8 at 3.86 and 2 at 4.10 Å)", "In": "4 Ga at 2.77 Å and 4 Fr at 3.86 Å", "Ga1": "6 Ga at 2.56 to 2.83 Å and 3 Fr (1 at 3.81 and 2 at 3.86 Å) [1 more Ga at 3.82 Å]", "Ga2": "4 Ga (1 at 2.46, 1 at 2.56 and 2 at 2.83 Å), 1 In at 2.77 Å and 5 Fr (2 at 3.86, 2 at 3.97 and 1 at 4.10 Å) [2 more Ga at 3.99 to 4.09 Å]"}, "lowest_mixture_of_other_formulas": [{"formula": "FrGa3", "space_group": "I-4m2", "share_of_atoms": 0.8, "formation_energy_eV_per_atom": -0.165, "structure_is_by_analogy": true}, {"formula": "Fr3In5Ga4", "space_group": "I-4m2", "share_of_atoms": 0.2, "formation_energy_eV_per_atom": -0.217, "structure_is_by_analogy": true}], "energy_above_that_mixture_meV_per_atom": -6}, "structure": {"cell": {"a": 6.549, "c": 15.798}, "sites": [["Fr", "2a", 0, 0, 0], ["Fr", "4f", 0, 0.5, 0.1292], ["In", "2b", 0, 0, 0.5], ["Ga", "8i", 0.2085, 0, 0.2254], ["Ga", "8i", 0.3123, 0, 0.3816]], "relaxed_in": "r²SCAN", "before_relaxation": {"source": "a guess, made by putting other elements into another crystal's structure, with its cell estimated from like compounds, by learned potentials and a fit to DFT's volumes", "space_group": "I-4m2", "cell": {"a": 6.555, "c": 15.814}, "sites": [["Fr", "2a", 0, 0, 0], ["Fr", "4f", 0, 0.5, 0.1306], ["In", "2b", 0, 0, 0.5], ["Ga", "8i", 0.2104, 0, 0.2225], ["Ga", "8i", 0.3105, 0, 0.3818]]}}, "notes_on_the_results": {"notes": ["With a gap as narrow as this crystal's, r²SCAN can put the wrong valley lowest, as it does in Ge.", "The formation energy is relative to bcc Fr (a calculated form, as the solid has never been made), tetragonal In and α-Ga.", "The relaxed crystal is itself among the listed phases, one built by analogy with a form of Cs₃InGa₈.", "No moments survive from a start with parallel spins.", "The band gap is indirect, from a point near k = (0.36, 0.36, 0) to a point near k = (0.38, 0.38, 1). At their nearest, the two edges' k-points lie 0.25 Å⁻¹ apart. The least direct gap lies at a point near k = (0.37, 0.37, 1). Here k is in the reciprocal axes of the conventional cell.", "In r²SCAN, a gap as narrow as this crystal's is often half the real one, or less."]}, "run_times": {"relaxation_and_ground_state": ["The learned potential PET-MAD, first guess at the structure, which DFT may not use (12 atoms): 15 s on 4 vCPUs (AMD EPYC).", "r²SCAN single point, 3 runs (12 atoms): from 21 s (32 k-points) to 97 s (32 k-points, spin-polarised) on 4 vCPUs (Intel Xeon), summing to 2.7 min.", "r²SCAN relaxation (12 atoms, 75 k-points, 5 steps): 2.1 min on 4 vCPUs (Intel Xeon).", "r²SCAN single point with band energies, 3 runs (12 atoms, 75 k-points): from 25 s (bands at 62 k-points) to 38 s (bands at 67 k-points) on 16 vCPUs, summing to 90 s.", "r²SCAN single point with band energies, 2 runs (12 atoms, 75 k-points): 43 s (bands at 12 k-points) and 69 s (bands at 21 k-points) on 4 vCPUs (Intel Xeon).", "r²SCAN+SOC single point with band energies (12 atoms, 32 k-points, bands at 11 k-points): 51 s on 16 vCPUs (Intel Xeon).", "Together these used 65 vCPU-minutes."]}}